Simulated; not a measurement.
{"formula": "MgSO4", "space_group": "Pnma", "property": "point defect", "of": {"defect": "Li on Mg's site"}, "method": {"name": "r²SCAN supercell at one k-point, searched from several starting structures in PBEsol, relaxed in VASP, given its energies by single points in our DFT code, corrected for its size, and set against HSE06's band edges", "program": "VASP 6.6.1 for the supercells' structures, with our DFT code for their energies, our DFT code for the band edges and the permittivity, and pydefect 0.10.1 for the correction", "known_error": "Twenty-four acceptors' levels were 0.26 eV from measured ones on average, and mostly too deep, and localised holes were up to 0.8 eV too deep; formation energies were 0.5 eV off for Schottky and Frenkel pairs, nearly all in halides, and a like calculation of neutral oxygen vacancies was 0.8 eV off. All those tests but the oxygen vacancies' had VASP's energies for the supercells, and not our DFT code's. The cells weren't relaxed again in our DFT code, which would usually change the energies only slightly. A capture's relaxation and emission peak are more sensitive to that."}, "notes": ["Charges from +1 to −1 were calculated, in a supercell of 96 atoms whose images lie 10.9 Å apart. There, at one mean-value k-point, away from Γ, VASP relaxed eight defect structures with PBEsol, and then, with r²SCAN, the best at each charge that the defect held. A relaxation stops, often at its first step in the second functional, once it is predicted to gain under 4 meV more in the first or 8 meV in the second, and that gain is counted. One that runs out of steps may have up to 50 meV left. The size correction (after Kumagai and Oba) uses a static permittivity of 6.6 to 9.5 by axis.", "The remaining notes are on the crystal's structure and ground state.", "The gap in r²SCAN is typically 20 to 30% too narrow, by our tests."], "caution": "Some of these results are doubtful; see the notes after them.", "values": {"host_band_gap_eV": 7.84, "stable_charges": [0, -1], "further_charges_may_be_stable": true, "transition_levels": [{"charges": "0/-1", "above_valence_band_eV": 1.84, "below_conduction_band_eV": 6.0, "kind": "hole localised at the defect"}], "formation_energy_with_fermi_level_at_valence_band_top_eV": {"0": 1.13, "-1": 2.97}, "formation_energy_with_fermi_level_in_mid_gap_eV": -0.95, "growth_for_these_energies": {"favours_the_defect": "most", "chemical_potentials_from_elements_at_0_K_eV": {"Li": -4.07, "Mg": -6.38}, "in_equilibrium_with": ["O₂ gas at 1000 K and 1 bar", "solid MgS₂O₇ from the Materials Project", "solid Li₂Mg₂(SO₄)₃ from the Materials Project"]}, "unpaired_electrons": {"0": 1, "-1": 0}, "capture_of_a_carrier": {"charge_before": 0, "captures": "electron", "zero_phonon_line_eV": 6.0, "relaxation_energy_eV": 1.65, "mean_phonon_energy_meV": 95, "huang_rhys_factor": 17.5, "classical_barrier_to_nonradiative_capture_eV": 2.85, "emission_peak_if_radiative_eV": 4.35, "emission_width_at_300_K_eV": 0.96}}, "structure": {"cell": {"a": 8.611, "b": 6.66, "c": 4.756}, "sites": [["Mg", "4a", 0, 0, 0], ["S", "4c", 0.1788, 0.25, 0.476], ["O", "4c", 0.1244, 0.25, 0.7728], ["O", "4c", 0.3529, 0.25, 0.4613], ["O", "8d", 0.1249, 0.0674, 0.3367]], "relaxed_in": "r²SCAN", "starting_structure": "a measured one from the Crystallography Open Database"}, "ground_state": {"method": "r²SCAN", "program": "our DFT code", "energy_above_hull_meV_per_atom": 5, "magnetic_order": "none"}, "notes_on_the_results": {"notes": ["Aligned by the mean electrostatic potential, HSE06's valence-band top lies 0.87 eV below r²SCAN's, and its conduction-band bottom 0.37 eV above r²SCAN's, whose gap is 6.59 eV with the supercell's settings. Unless it is said below, a deep level stays put while those edges move, so its depth changes by that edge's shift.", "The formation energies and levels are from single points in our DFT code with r²SCAN, at the same k-point, on the structures that VASP relaxed: the perfect cell's and the defect's at charges of +1, 0 and −1, and also as the trapped hole distorts it. The elements' energies are our DFT code's too, as the chemical potentials are. The structures, the spins, the orbitals that decide which states count and the relaxation that follows a capture are VASP's. So are r²SCAN's own gap and band edges above, and the energy by which the perfect crystal traps a carrier, which therefore compares only roughly with the energies here.", "At the level (0/−1) the hole is localised on a single O (one with 1 Li and 1 S neighbours). Its energy is taken from the orbital that it empties, in the distorted cell with that orbital filled, since r²SCAN would spread it out, and moves with the valence-band top from r²SCAN to HSE06. It isn't known whether the defect can turn positive, since no starting structure put a second hole into the first one's distortion.", "At a charge of −1, it has 6 O at 1.96 to 2.40 Å, where Mg had 6 O at 1.98 to 2.26 Å. At a charge of 0 the defect has the localised hole. 73% of its orbital is on one O, with 22% in all on two more O nearby. The first O's bond to S, of 1.44 Å, lengthens by 0.10 Å, and its bond to Li, of 1.96 Å, lengthens by 0.21 Å. Farther out, two Mg at 3.30 to 4.42 Å move most, by 0.22 Å.", "At a charge of 0 the defect can capture an electron from the conduction-band bottom, which frees 6.00 eV. The atoms then move, by 2.4 amu^½ Å in mass-weighted distance, and give 1.65 eV to phonons, so the emission peaks at 4.35 eV. Of that relaxation, 0.50 eV is the correction for the cell's size, mostly for the ions' polarisation beyond it. The motion and its forces are only those within the cell. By the forces that set off that motion, the phonons' mean energy is 95 meV, and so the Huang–Rhys factor is 17. That makes the band 0.93 eV wide at half its height in the cold, and 0.96 eV at 300 K. The two states' parabolas cross 2.9 eV up, which is the classical barrier to capture without light. Any error in HSE06's gap passes into these energies. Stiff modes rule the phonons' mean energy, so the Huang–Rhys factor is a lower bound. The electron is taken from its band's edge, though by this method it first traps itself in this crystal, by 2.07 eV, which would lower the zero-phonon line by as much. In our tests in GaN, this method's emission peaks were 0.15 to 0.9 eV too low.", "By this method a hole also traps itself in the perfect crystal, by 1.04 eV, so no more than the rest of its depth binds it to the defect.", "O₂ is taken as no richer than at 1000 K and 1 bar, and all else is at 0 K. With the Fermi level less than 4.87 eV below the conduction-band bottom its energy is below zero, so it would form until it had pushed the Fermi level back.", "Only the nearest neighbours are listed, so longer bonds may be left out. HSE06 often makes so wide a gap too narrow, by a few tenths of an eV or, in the widest, by over 2 eV, so levels may lie further from one edge or both than is given, and one just inside the true gap may be missed. The edges' error also passes into the formation energies of charged states, and of those with a shallow or localised carrier.", "The remaining notes are on the crystal's structure and ground state.", "The crystal lies 5 meV per atom above another structure of this formula, a measured one (COD 2300128) in space group Cmcm."]}, "run_times": {"this_property": ["Our DFT code, r²SCAN single point (24 atoms, 36 k-points): 7 s on 4 vCPUs (Intel Xeon).", "Our DFT code, HSE06 single point with band energies (24 atoms, 24 k-points, bands at 2 k-points): 49 s on 16 vCPUs (Intel Xeon).", "Our DFT code, r²SCAN single point with band energies (24 atoms, 90 k-points, bands at 4 k-points): 18 s on 4 vCPUs (Intel Xeon).", "Our DFT code, r²SCAN DFPT Γ-point phonons, permittivity and Born charges with their ground state (24 atoms, 36 k-points, further k-points of its own for the field's response): 1.9 min on 4 vCPUs (Intel Xeon 6975P-C).", "pydefect, finite-size charge corrections, 19 runs: 2 to 4 s each on 4 vCPUs (AMD EPYC), summing to 45 s.", "Our DFT code, r²SCAN single point, 5 runs (96 atoms, 1 k-point): from 23 s (charged cell) to 59 s (spin-polarised) on 4 vCPUs (Intel Xeon), summing to 3.0 min.", "Our DFT code, r²SCAN single point with band energies (24 atoms, 90 k-points, bands at 14 k-points): 31 s on 4 vCPUs (Intel Xeon).", "Its runs, timed or not, include those on the perfect crystal, and any on an element, but not those behind its hull of competing phases."]}}